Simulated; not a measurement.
{"formula": "Bi2Se3", "space_group": "C2/m", "property": "Bader charges", "method": {"name": "r²SCAN+rVV10, with Bader's analysis of the density", "program": "our DFT code", "known_error": "In our tests on over 100 crystals, our DFT code's and VASP's mean charges of an element differed by 0.01 e in the median, and by about 0.3 e at most, in perchlorates, where our DFT code's match a calculation with all the electrons."}, "notes": ["Sites are numbered by element in the order of the structure's list, and are given only where an element's atoms differ by 0.05 e or more.", "A Bader charge is not an oxidation state: in a salt it's usually smaller, and in an alloy it also counts how the atoms share the space.", "Our own script averages the atoms' charges, and gives any maximum of the density on a bond between two like atoms of a non-metal or metalloid to those atoms.", "The values leave out spin–orbit coupling.", "The remaining notes are on the crystal's structure and ground state.", "A crystal with this formula and space group has been made, but this one began from another, predicted structure, and needn't have the same arrangement of atoms.", "The ground state's two gaps alone don't show whether spin–orbit coupling has inverted the bands.", "Without spin–orbit coupling, the gap in r²SCAN+rVV10 of a compound of Pb, Bi or Po can be far wider than the real one, as it is in PbTe and Bi₂Te₃.", "With spin–orbit coupling a gap in r²SCAN+rVV10 is usually too narrow, unless the bands are inverted, so it needn't be nearer the real one than the gap without."], "structure": {"cell": {"a": 14.631, "b": 4.113, "c": 9.936, "beta": 95.4}, "sites": [["Bi", "4i", 0.1193, 0, 0.472], ["Bi", "4i", 0.3125, 0, 0.8677], ["Se", "4i", 0.1261, 0, 0.9515], ["Se", "4i", 0.273, 0, 0.3394], ["Se", "4i", 0.4671, 0, 0.6913]], "relaxed_in": "r²SCAN+rVV10", "starting_structure": "a calculated one from the Open Quantum Materials Database"}, "values": {"mean_charges_e": {"Bi": 1.08, "Se": -0.72}, "charges_of_unlike_sites_e": {"Bi1": 1.04, "Bi2": 1.12, "Se1": -0.68, "Se2": -0.76, "Se3": -0.73}, "mean_basin_volumes_Å3": {"Bi": 24.6, "Se": 33.2}}, "ground_state": {"method": "r²SCAN+rVV10", "program": "our DFT code", "energy_above_hull_meV_per_atom": 33, "magnetic_order": "none"}, "notes_on_the_results": {"notes": ["The remaining notes are on the crystal's structure and ground state.", "The crystal lies 33 meV per atom above another structure of this formula, a measured one (COD 9011965) in space group R-3m."]}, "run_times": {"this_property": ["Our DFT code, r²SCAN+rVV10 single point with Bader charges (10 atoms, 120 k-points): 36 s on 4 vCPUs (AMD EPYC)."]}}